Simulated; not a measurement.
{"formula": "BaCa2Ge3O9", "space_group": "P-1", "property": "spin–orbit splittings at the band edges", "method": {"name": "r²SCAN with spin–orbit coupling", "program": "dft", "known_error": "In our tests on 11 semiconductors with no atom heavier than tellurium, r²SCAN's split-off energies were typically 5% under the measured ones (in Carrier and Wei, arXiv:cond-mat/0403409), while its gaps are usually too narrow, and its spin splittings have had only one test against measurement (Sakano et al., arXiv:1205.3005)."}, "notes": ["The bands, and so the gap, were made self-consistent with spin–orbit coupling, with no atom moved.", "The crystal has an inversion, which with time reversal keeps every level twofold, so no band's spins are split.", "Coordinates of k are in the reciprocal axes of the conventional cell.", "The remaining notes are on the crystal's structure and ground state.", "The gap in r²SCAN is typically 20 to 30% too narrow, by our tests."], "values": {"r²SCAN_gap_without_the_coupling_eV": 4.03, "r²SCAN_gap_with_the_coupling_eV": 4.03, "valence_top_at": "zone-boundary point k = (0.5, 0.5, 0)", "conduction_bottom_at": "Γ", "valence_spin_splitting_meV": 0, "valence_spin_splitting_coefficient_α_eV_Å": 0, "conduction_spin_splitting_meV": 0, "conduction_spin_splitting_coefficient_α_eV_Å": 0}, "structure": {"cell": {"a": 6.88, "b": 6.931, "c": 9.813, "alpha": 87.72, "beta": 69.62, "gamma": 78.17}, "sites": [["Ba", "2i", 0.1725, 0.4528, 0.1478], ["Ca", "2i", 0.2175, 0.9437, 0.8264], ["Ca", "2i", 0.2884, 0.2105, 0.4818], ["Ge", "2i", 0.2163, 0.736, 0.4865], ["Ge", "2i", 0.2977, 0.944, 0.1855], ["Ge", "2i", 0.3759, 0.4141, 0.7723], ["O", "2i", 0.0018, 0.6535, 0.599], ["O", "2i", 0.1223, 0.865, 0.3514], ["O", "2i", 0.1533, 0.0242, 0.0751], ["O", "2i", 0.208, 0.6139, 0.8775], ["O", "2i", 0.2344, 0.2644, 0.7273], ["O", "2i", 0.3386, 0.8766, 0.5592], ["O", "2i", 0.4082, 0.5266, 0.3786], ["O", "2i", 0.4196, 0.1157, 0.2275], ["O", "2i", 0.4823, 0.714, 0.1142]], "relaxed_in": "r²SCAN", "starting_structure": "a guess, made by putting other elements into another crystal's structure, and relaxing or resizing it with learned potentials"}, "ground_state": {"method": "r²SCAN", "program": "dft", "energy_above_hull_meV_per_atom": 0, "magnetic_order": "none"}, "notes_on_the_results": {"notes": ["Without the coupling, neither edge is a threefold level that lies clear of the other bands, so no split-off energy is given."]}, "run_times": {"this_property": ["r²SCAN+SOC single point with band energies (30 atoms, 24 k-points, with a search for the band edges over many further k-points): 50 s on 16 vCPUs (AMD EPYC)."]}}